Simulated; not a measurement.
{"formula": "C5H12AlN", "space_group": "P2_1/c", "property": "effective masses", "method": {"name": "r²SCAN+rVV10 without spin–orbit coupling or phonons, as the bare bands' conductivity masses, averaged over each edge's carriers at 300 K", "program": "The DFT code and BoltzTraP2 26.3.1", "known_error": "We have no test on crystals of molecules, whose masses depend strongly on the functional, and whose real carriers often hop as small polarons."}, "notes": ["A carrier's mass is the harmonic mean over directions.", "The distance to the next band is the least at one k-point, among the states within 0.1 eV of the edge.", "Coordinates of k are in the reciprocal axes of the conventional cell.", "The remaining notes are on the crystal's structure and ground state.", "In a crystal of molecules, the gap in r²SCAN+rVV10 was typically 35 to 45% narrower than by G₀W₀ in our tests."], "structure": {"cell": {"a": 8.655, "b": 5.939, "c": 12.66, "beta": 92.84}, "sites": [["N", "4e", 0.1024, 0.0231, 0.4206], ["H", "4e", 0.0611, 0.6979, 0.3586], ["H", "4e", 0.0935, 0.5936, 0.7624], ["H", "4e", 0.1576, 0.2065, 0.8201], ["H", "4e", 0.1714, 0.1441, 0.9571], ["H", "4e", 0.1537, 0.656, 0.5746], ["H", "4e", 0.2142, 0.0947, 0.6397], ["H", "4e", 0.3181, 0.6534, 0.2812], ["H", "4e", 0.338, 0.7093, 0.418], ["H", "4e", 0.3719, 0.0515, 0.2399], ["H", "4e", 0.4064, 0.1233, 0.4795], ["H", "4e", 0.4315, 0.1712, 0.8816], ["H", "4e", 0.4768, 0.0543, 0.6757], ["Al", "4e", 0.1182, 0.5803, 0.0668], ["C", "4e", 0.1319, 0.6551, 0.8414], ["C", "4e", 0.1954, 0.2274, 0.3983], ["C", "4e", 0.3022, 0.717, 0.841], ["C", "4e", 0.3677, 0.1755, 0.3993], ["C", "4e", 0.4004, -0.0102, 0.3202]], "relaxed_in": "r²SCAN+rVV10", "starting_structure": "a measured one from the Crystallography Open Database"}, "values": {"electron_mass_mₑ": 2.1, "electron_masses_by_direction_mₑ": {"along b": 1.3, "at 24° from the normal to the bc plane": 2.0, "at 9° from [10−1]": 6.8}, "electron_density_of_states_mass_mₑ": 2.8, "effective_density_of_conduction_states_at_300_K_per_cm3": 1.2e+20, "conduction_bottom_at": "zone-boundary point k = (0.5, 0, 0)", "distance_to_the_next_conduction_band_eV": 0.0, "hole_mass_mₑ": 2.0, "hole_masses_by_direction_mₑ": {"at 10° from the normal to the ab plane": 1.1, "at 10° from a": 3.1, "along b": 4.1}, "hole_density_of_states_mass_mₑ": 2.2, "effective_density_of_valence_states_at_300_K_per_cm3": 8e+19, "valence_top_at": "Γ", "distance_to_the_next_valence_band_eV": 0.26}, "ground_state": {"method": "r²SCAN+rVV10", "program": "dft", "energy_above_hull_meV_per_atom": 210, "magnetic_order": "none"}, "notes_on_the_results": {"notes": ["The remaining notes are on the crystal's structure and ground state.", "Its volume ends 6% smaller than in the measured structure from which it began. The calculation leaves out thermal and zero-point expansion."]}, "run_times": {"this_property": ["r²SCAN+rVV10 single point with band energies, 6 runs (76 atoms, 18 k-points): from 20 s (bands at 32 k-points) to 56 s (bands at 216 k-points) on 16 vCPUs (AMD EPYC), summing to 4.0 min.", "BoltzTraP2, band interpolation and Boltzmann transport (76 atoms, 8 bands, 530 irreducible k-points): 25 s on 4 vCPUs (AMD EPYC).", "Together these used 66 vCPU-minutes."]}}